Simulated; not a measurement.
{"formula": "Pd2ZrAl", "space_group": "Fm-3m", "property": "plasma frequency and Fermi velocity", "method": {"name": "r²SCAN", "program": "The DFT code and BoltzTraP2 26.3.1", "known_error": "In our tests on 28 metals, its plasma frequencies missed the measured ones by 13% in the median and were mostly too high, most of all in the magnets Fe and FeSn, at 1.7 and 2.6 times the measured."}, "notes": ["BoltzTraP2 interpolated the bands from 256 irreducible k-points. The sums over the Fermi surface are at 300 K, without spin–orbit coupling. The plasma frequency is Drude's, unscreened. All electrons are taken to have one mean free path λ, which isn't calculated. Correlations that make electrons heavier are left out.", "The remaining notes are on the crystal's structure and ground state.", "A real form can lie above another if it is made at high pressure or temperature. DFT can also misrank two forms, as r²SCAN puts rutile above anatase, and hcp Co above bcc."], "caution": "The crystal's structure or ground state is in some doubt; see the notes after the results.", "values": {"plasma_frequency_eV": 4.69, "rms_fermi_velocity_1e5_m_per_s": 4.69, "resistivity_times_mean_free_path_1e-16_ohm_m2": 11.0}, "structure": {"cell": {"a": 6.423}, "sites": [["Pd", "8c", 0.25, 0.25, 0.25], ["Zr", "4a", 0, 0, 0], ["Al", "4b", 0.5, 0.5, 0.5]], "relaxed_in": "r²SCAN", "starting_structure": "a calculated one from the Materials Project"}, "ground_state": {"method": "r²SCAN", "program": "dft", "energy_above_hull_meV_per_atom": 27, "magnetic_order": "none"}, "notes_on_the_results": {"notes": ["The remaining notes are on the crystal's structure and ground state.", "The crystal lies 27 meV per atom above another structure of this formula, one from OQMD in space group P6_3/mmc."]}, "run_times": {"this_property": ["r²SCAN single point with band energies, 5 runs (4 atoms, 9×9×9 k-mesh): from 2 s (bands at 47 k-points) to 7 s (bands at 320 k-points) on 4 vCPUs (AMD EPYC), summing to 23 s.", "BoltzTraP2, band interpolation and Boltzmann transport, 3 runs (4 atoms, 3 bands): from 7 s (120 irreducible k-points) to 9 s (47 irreducible k-points) on 4 vCPUs (Intel Xeon), summing to 23 s.", "Together these used 3.1 vCPU-minutes."]}}